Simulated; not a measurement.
{"formula": "C14H14CdN4S2", "space_group": "P2_1/c", "property": "orbital make-up of the electronic states", "method": {"name": "r²SCAN+rVV10, with Löwdin's projections of the states", "program": "our DFT code", "known_error": "In our tests on 61 crystals, our DFT code and VASP agreed within 0.05 eV on a centre and 1 point on a share nine times in ten, but another choice of orbitals often changes a share by 10 to 60% of itself, and typically moves a centre by 0.1 eV, or by 0.3 for an early metal's d and 0.7 for a metal's p."}, "notes": ["Our DFT code projects the states on free atoms' orbitals, made orthogonal by Löwdin's method, and our own script averages over energy, so counts and shares are approximate.", "A shell's centre is the mean energy of the middle 80% of its filled states, over all its element's atoms, and its marks are the means around their 10% and 90% points. Its count includes its share of the bonds, so a formally empty shell has one too.", "What a shell has below the lowest energy that is counted, as in the 2s bands of N, O and F, is left out, so its count can be short.", "In our tests against measurement (in arXiv:1505.05245 and arXiv:2007.11150), r²SCAN put the d states of Zn and Cd 1.6 to 3.2 eV too high.", "Energies are from the valence-band top, and states are counted down to −12 eV, or −17 for Cd 4d. A shell may have gaps between its marks, so its centre is a mean and needn't be a level. Weight in a distant band can pull a mark far out, and the centre too.", "The shares of the highest filled and the lowest empty state are means over any states that are degenerate with them. Those within 0.3 eV can differ, since a flatter band nearby can outweigh that state.", "The rest of the states lies in shells that aren't named, such as most elements' outer s, or in no orbital, as between the atoms. Most metals' empty p shells aren't projected on, so their neighbours' counts and shares take in part of that weight.", "The remaining notes are on the crystal's structure and ground state.", "The gap in r²SCAN+rVV10 is typically 20 to 30% too narrow, by our tests."], "structure": {"cell": {"a": 5.779, "b": 17.145, "c": 8.402, "beta": 109.51}, "sites": [["Cd", "2a", 0, 0, 0], ["C", "4e", 0.0913, 0.1249, 0.2981], ["C", "4e", 0.2051, 0.1774, 0.425], ["C", "4e", 0.458, 0.1733, 0.5067], ["C", "4e", 0.4559, 0.0634, 0.328], ["C", "4e", 0.4524, 0.0915, 0.9075], ["C", "4e", 0.4171, 0.6137, 0.0436], ["C", "4e", 0.4105, 0.73, 0.8584], ["N", "4e", 0.2135, 0.0689, 0.2481], ["N", "4e", 0.3368, 0.5778, 0.5348], ["H", "4e", 0.0978, 0.2223, 0.4587], ["H", "4e", 0.1045, 0.6273, 0.2692], ["H", "4e", 0.2205, 0.6065, 0.9841], ["H", "4e", 0.3591, 0.7022, 0.7342], ["H", "4e", 0.2409, 0.7503, 0.376], ["H", "4e", 0.4752, 0.2195, 0.1417], ["H", "4e", 0.4492, 0.5174, 0.2137], ["S", "4e", 0.1617, 0.112, 0.8261]], "relaxed_in": "r²SCAN+rVV10", "starting_structure": "a measured one from the Crystallography Open Database"}, "values": {"filled_shells": {"Cd 4d": {"electrons_per_atom": 10.0, "centre_eV": -6.68, "lower_mark_eV": -7.6, "upper_mark_eV": -5.1}, "C 2p": {"electrons_per_atom": 2.7, "centre_eV": -4.56, "lower_mark_eV": -8.6, "upper_mark_eV": -1.4}, "N 2p": {"electrons_per_atom": 3.7, "centre_eV": -3.61, "lower_mark_eV": -8.1, "upper_mark_eV": -0.5}, "H 1s": {"electrons_per_atom": 0.7, "centre_eV": -5.34, "lower_mark_eV": -9.4, "upper_mark_eV": -2.7}, "S 3p": {"electrons_per_atom": 4.4, "centre_eV": -1.79, "lower_mark_eV": -5.8, "upper_mark_eV": -0.1}}, "shares_within_0.3_eV_of_the_valence_band_top_percent": {"S 3p": 62, "N 2p": 27, "C 2p": 5, "Cd 4d": 2, "H 1s": 1, "the rest": 3}, "shares_within_0.3_eV_of_the_conduction_band_bottom_percent": {"C 2p": 66, "N 2p": 23, "H 1s": 5, "the rest": 5}, "shares_of_the_highest_filled_state_percent": {"S 3p": 56, "N 2p": 30, "C 2p": 6, "Cd 4d": 3, "H 1s": 1, "the rest": 3}, "shares_of_the_lowest_empty_state_percent": {"C 2p": 66, "N 2p": 22, "H 1s": 6, "the rest": 6}}, "ground_state": {"method": "r²SCAN+rVV10", "program": "our DFT code", "energy_above_hull_meV_per_atom": 207, "magnetic_order": "none"}, "notes_on_the_results": {"notes": ["The remaining notes are on the crystal's structure and ground state.", "Its volume ends 8% smaller than in the measured structure from which it began. The calculation leaves out thermal and zero-point expansion."]}, "run_times": {"this_property": ["Our DFT code, r²SCAN+rVV10 single point with density of states (70 atoms, 60 k-points, 280-point k-mesh for the density of states): 2.6 min on 16 vCPUs (AMD EPYC)."]}}